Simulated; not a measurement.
{"material": "amorphous Ta₆₆Zn₃₄ oxide", "family": "optical oxide films and glasses", "design": {"base": "Ta", "second": "Zn", "second_percent": 34, "third": null, "third_percent": 0, "fourth": null, "fourth_percent": 0}, "nominal_atomic_percent": {"O": 66.56, "Ta": 22.07, "Zn": 11.37}, "method": "One cell of this glass, which learned potentials quenched from the melt and DFT then relaxed. One cell's values scatter about the glass's. Springs kept the hot anions from pairing. So fast a quench leaves more disorder than a real glass has, and the composition may really crystallise or unmix. VASP then calculated the cells in r²SCAN+rVV10 at one k-point, without spin. A cell counts as relaxed if no force is over 0.15 eV/Å. A learned potential proposes how the ions follow a strain or a field, and directions in which it slides are pinned. That can leave one cell's modulus a fifth too high. The moduli are Voigt's averages, an upper bound. Neighbours are counted within 1.32 times the cation's usual distance to its three nearest anions, and their means are over the cations. The mean bond length averages each kind of bond's median. The formation energy is from the elements' crystals and molecules, whose runs had their own cutoff and k-meshes, with no correction. The electrons' responses are plain r²SCAN's. The spectrum is of independent electrons on a finer mesh, with the empty bands raised by HSE06's shift. Tauc's line is fitted where α is 30,000 to 200,000 per cm, and no gap is given where it ends well below the cells' lowest transitions. The index is at 633 nm, from ε∞ in a finite field, with that spectrum's dispersion.", "check_against_measurements": {"summary": "Against measurements on dense films and bulk glasses of oxides and oxynitrides, this method's mean error, and its root-mean-square error in a change, were: density 1% low and 5% (45 cases); Young's modulus 18% low and 21% (29 cases); index 1% high and 3% (34 cases); dielectric constant κ 3% low and 37% (76 cases); Tauc gap 13% low and 23% (31 cases, and 1 with no value). Over amorphous materials of all sorts, they were 1% high and 2% for 50 bond lengths, and 1% high and 13% for 53 coordination numbers. No formation energy or thermal conductivity was compared.", "properties": {"density": {"bar": "met", "least_change_taken_as_resolved": "12%"}, "Young's modulus": {"bar": "missed, with an error in a change of 21% (23% among films), against a bar of 11% and 64% for predicting no change", "least_change_taken_as_resolved": "26%"}, "refractive index": {"bar": "missed, with an error in a change of 4.1% among films, against a bar of 3.5% and 19% for predicting no change", "least_change_taken_as_resolved": "7%"}, "dielectric constant κ": {"bar": "missed, with an error in a change of 37% (45% among films), against a bar of 15% and 90% for predicting no change", "least_change_taken_as_resolved": "57%"}, "Tauc gap": {"bar": "missed, with an error in a change of 23%, against a bar of 9% and 39% for predicting no change", "least_change_taken_as_resolved": "26%"}, "mean bond length": {"bar": "missed, with an error in a change of 2.7% among films, against a bar of 2% and 22% for predicting no change", "least_change_taken_as_resolved": "4%"}, "mean coordination number": {"bar": "missed, with an error in a change of 13% (15% among films), against a bar of 10% and 69% for predicting no change", "least_change_taken_as_resolved": "17%"}}}, "atoms_in_the_cell": {"O": 66, "Ta": 22, "Zn": 11}, "density_g_per_cm3": 7.249, "youngs_modulus_gpa": 88.76, "mean_coordination": 5.273, "mean_bond_length_angstrom": 1.979, "formation_energy_ev_per_atom": -2.713, "static_dielectric_constant": 17.068, "refractive_index": 2.069, "tauc_gap_ev": 4.754, "bulk_modulus_gpa": 85.618, "shear_modulus_gpa": 33.438, "electronic_dielectric_constant": 4.118, "hse06_gap_between_levels_at_gamma_ev": 4.733, "failures": [], "structure_from_the_learned_potential": {"cubic_cell_side_angstrom": 10.984, "positions_angstrom": {"O": [[8.998, 4.435, 1.7], [9.453, 7.643, 5.209], [4.626, 2.221, 10.854], [0.823, 2.875, 5.988], [5.624, 2.113, 8.234], [10.651, 3.891, 3.722], [0.943, 5.658, 1.111], [10.027, 3.195, 10.495], [2.414, 5.506, 6.332], [9.223, 5.832, 10.326], [4.656, 7.835, 9.065], [0.742, 9.002, 0.236], [5.059, 8.308, 0.774], [4.208, 3.659, 4.621], [5.246, 2.41, 2.805], [5.805, 8.289, 6.289], [6.983, 9.746, 9.452], [7.602, 9.333, 1.353], [8.9, 9.657, 3.708], [6.986, 3.224, 6.457], [6.326, 4.801, 4.182], [0.954, 7.8, 5.769], [7.419, 6.631, 1.673], [0.864, 4.744, 9.225], [3.368, 10.349, 10.672], [2.215, 3.194, 0.213], [2.569, 0.361, 6.394], [4.266, 6.615, 4.409], [1.146, 7.32, 3.426], [9.841, 1.199, 5.159], [0.156, 10.046, 5.504], [9.978, 6.054, 7.804], [8.058, 0.743, 7.24], [4.147, 5.551, 1.348], [9.489, 3.007, 7.847], [7.853, 1.323, 1.458], [7.611, 1.415, 9.846], [3.191, 8.693, 5.362], [6.245, 6.023, 10.322], [2.602, 7.083, 10.7], [10.971, 0.536, 7.892], [9.77, 7.408, 2.663], [7.722, 4.195, 9.082], [2.832, 8.825, 2.087], [4.788, 10.37, 3.337], [3.298, 0.758, 1.707], [3.267, 3.089, 6.994], [1.883, 9.073, 8.115], [7.389, 7.497, 8.195], [5.829, 0.104, 0.733], [0.357, 9.861, 2.825], [10.415, 1.352, 2.45], [1.051, 0.847, 0.161], [7.464, 1.847, 4.097], [2.181, 5.08, 3.903], [6.713, 3.739, 0.718], [2.057, 2.164, 3.944], [6.618, 7.792, 3.98], [9.47, 10.627, 0.149], [3.694, 5.133, 9.653], [4.89, 10.437, 7.704], [7.752, 6.101, 6.098], [5.308, 5.617, 6.956], [4.983, 1.428, 5.554], [2.847, 1.379, 8.856], [9.331, 9.212, 7.329]], "Ta": [[0.109, 2.201, 4.108], [9.896, 4.39, 9.13], [2.44, 3.735, 5.3], [4.151, 9.89, 1.524], [8.949, 7.323, 7.025], [7.632, 2.419, 8.159], [4.267, 1.237, 7.373], [2.913, 1.352, 10.833], [7.563, 10.767, 10.907], [7.986, 8.175, 2.717], [6.176, 2.868, 4.82], [2.387, 6.79, 4.862], [9.713, 0.002, 6.73], [0.104, 10.527, 1.054], [6.001, 2.098, 1.153], [6.079, 6.329, 5.324], [10.74, 8.531, 4.131], [4.563, 6.701, 10.913], [7.829, 5.294, 0.466], [2.007, 4.956, 10.668], [5.866, 8.823, 8.162], [1.858, 9.587, 6.408]], "Zn": [[5.05, 9.151, 4.725], [1.51, 7.549, 1.432], [6.604, 5.629, 8.414], [4.353, 4.936, 3.103], [1.363, 1.809, 7.546], [9.418, 2.574, 1.194], [2.279, 8.896, 9.929], [3.713, 4.883, 7.786], [8.588, 0.546, 3.288], [10.52, 5.39, 2.421], [3.807, 1.176, 3.611]]}}, "structure_relaxed_by_dft": {"cubic_cell_side_angstrom": 10.966, "positions_angstrom": {"O": [[8.984, 4.431, 1.679], [9.394, 7.562, 5.117], [4.651, 2.212, 10.817], [0.782, 2.833, 5.963], [5.596, 2.139, 8.207], [10.589, 3.856, 3.695], [0.937, 5.661, 1.1], [10.037, 3.193, 10.466], [2.383, 5.511, 6.351], [9.251, 5.825, 10.272], [4.665, 7.829, 9.073], [0.742, 9.008, 0.253], [5.088, 8.293, 0.811], [4.197, 3.714, 4.699], [5.181, 2.536, 2.787], [5.804, 8.24, 6.275], [6.968, 9.728, 9.457], [7.632, 9.345, 1.374], [8.881, 9.631, 3.739], [6.984, 3.222, 6.436], [6.335, 4.793, 4.149], [0.913, 7.807, 5.769], [7.42, 6.637, 1.628], [0.915, 4.693, 9.182], [3.392, 10.335, 10.691], [2.236, 3.191, 0.253], [2.568, 0.377, 6.374], [4.236, 6.573, 4.402], [1.141, 7.31, 3.421], [9.764, 1.184, 5.111], [0.172, 10.059, 5.47], [10.009, 6.008, 7.738], [8.031, 0.733, 7.257], [4.128, 5.537, 1.357], [9.471, 2.986, 7.824], [7.856, 1.338, 1.447], [7.542, 1.434, 9.846], [3.176, 8.671, 5.369], [6.244, 6.016, 10.289], [2.616, 7.081, 10.693], [10.96, 0.503, 7.855], [9.774, 7.404, 2.615], [7.728, 4.196, 9.067], [2.84, 8.813, 2.121], [4.803, 10.375, 3.357], [3.309, 0.77, 1.731], [3.199, 3.073, 7.03], [1.901, 9.055, 8.12], [7.41, 7.485, 8.18], [5.828, 0.116, 0.785], [0.353, 9.827, 2.818], [10.423, 1.314, 2.415], [1.058, 0.85, 0.147], [7.382, 1.802, 4.057], [2.084, 5.066, 3.945], [6.713, 3.742, 0.695], [2.058, 2.191, 3.934], [6.593, 7.75, 3.961], [9.467, 10.632, 0.081], [3.705, 5.136, 9.658], [4.906, 10.415, 7.673], [7.719, 6.046, 6.107], [5.272, 5.602, 6.941], [4.941, 1.451, 5.539], [2.855, 1.339, 8.867], [9.294, 9.176, 7.224]], "Ta": [[0.099, 2.184, 4.097], [9.919, 4.379, 9.079], [2.406, 3.73, 5.316], [4.172, 9.869, 1.546], [8.947, 7.267, 6.966], [7.597, 2.416, 8.151], [4.24, 1.221, 7.37], [2.926, 1.364, 10.846], [7.557, 10.759, 10.906], [7.99, 8.142, 2.718], [6.152, 2.879, 4.808], [2.363, 6.776, 4.866], [9.679, 0.003, 6.693], [0.085, 10.545, 1.056], [5.998, 2.114, 1.165], [6.04, 6.322, 5.313], [10.726, 8.526, 4.137], [4.571, 6.695, 10.909], [7.838, 5.29, 0.42], [2.02, 4.953, 10.662], [5.884, 8.801, 8.155], [1.851, 9.58, 6.413]], "Zn": [[5.041, 9.115, 4.715], [1.503, 7.556, 1.432], [6.592, 5.62, 8.38], [4.423, 4.839, 3.063], [1.352, 1.82, 7.57], [9.426, 2.575, 1.184], [2.272, 8.909, 9.935], [3.676, 4.882, 7.788], [8.56, 0.528, 3.295], [10.495, 5.397, 2.427], [3.803, 1.187, 3.642]]}}, "run_times": ["melt and quench on the learned potential PET-MAD-S 1.6 (with VASP's single points, to correct its pressure), 6 runs (99 to 101 atoms): 3,902 to 5,579 s each on 4 vCPUs (Intel Xeon).", "r²SCAN+rVV10 relaxation in VASP, 6 runs (99 to 101 atoms): 878 to 1,748 s each on 16 vCPUs (AMD EPYC, Intel Xeon).", "r²SCAN response to a field in VASP, 4 runs (99 to 101 atoms): 1,173 to 4,194 s each on 16 vCPUs (AMD EPYC, Intel Xeon).", "r²SCAN+rVV10 force constants in VASP, 4 runs (99 to 101 atoms): 1,387 to 2,171 s each on 16 vCPUs (AMD EPYC).", "r²SCAN+rVV10 elastic constants in VASP, 6 runs (99 to 101 atoms): 2,450 to 3,135 s each on 16 vCPUs (AMD EPYC, Intel Xeon).", "HSE06 levels in VASP, 4 runs (99 to 101 atoms): 305 to 367 s each on 16 vCPUs (AMD EPYC).", "r²SCAN optical spectrum in VASP, 4 runs (99 to 101 atoms): 902 to 1,400 s each on 16 vCPUs (AMD EPYC, Intel Xeon).", "r²SCAN response to a field in VASP (again, by damped steps, as the Born charges had missed their sum rule) (101 atoms): 3,759 s on 16 vCPUs (Intel Xeon)."]}